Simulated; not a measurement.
{"formula": "Sr4AgAu3", "space_group": "Pmm2", "property": "optical response and colour of a metal", "method": {"name": "r²SCAN", "program": "dft", "known_error": "In our tests on 21 metals, its reflectance near 633 nm missed the measured one by 4 percentage points in the median, but by 19 to 28 in copper, TiN and AuAl₂, and in an earlier test by 38 in VN."}, "notes": ["The spectrum is that of independent particles, without local fields or spin–orbit coupling. The free electrons' damping isn't calculated, but taken as 0.1 eV. The transitions between bands are smeared by 0.1 eV, and their lifetimes, which would smooth peaks and dips, are left out.", "A reflectance is a flat surface's at normal incidence, and the colour is that of its mirror reflection in daylight. They and ε are means over polarisations. The film is free-standing and has that mean ε, and the sunlight is AM1.5G. The sphere is far smaller than the wavelength, and a value for a range is a mean over photon energy. The dip is the lowest clear local minimum from 390 to 750 nm, and its place is only rough.", "r²SCAN puts the filled d bands of Au too high, so any transitions from them begin too low, in a true metal by some tenths of an eV.", "The lowest plasmon is taken as the first energy at which ε₁ rises through zero with an ε₂ under 2, or under 5 if that zero is sharp. The strongest peak of energy loss can lie far higher."], "values": {"unscreened_plasma_energy_of_free_electrons_eV": 4.14, "least_unscreened_plasma_energy_over_polarisations_eV": 3.43, "polarisation_of_plasmon_and_onset": "along b", "lowest_plasmon_eV": 7.33, "interband_onset_eV": null, "reflectance_percent": {"450 nm": 45, "550 nm": 46, "633 nm": 58, "650 nm": 59}, "permittivity_at_633_nm": {"ε1": -5.4, "ε2": 7.7}, "dip_in_reflectance": {"wavelength_nm": 510, "reflectance_percent": 39}, "interband_ε2": {"0.5 eV": 18, "0.75 eV": 35, "1 eV": 28, "1.25 eV": 17, "1.5 eV": 12, "2 eV": 7.1, "3 eV": 5.6, "5 eV": 4.2}, "plasmonic_quality_−ε1/ε2_at_633_nm": 0.71, "colour_CIELAB": {"L*": 74, "a*": 10, "b*": 4, "C*": 11}, "sunlight_absorbed_by_an_opaque_piece_percent": 41, "daylight_through_a_10_nm_film_percent": 52, "width_of_hyperbolic_range_eV": 0.0, "absorption_of_a_small_sphere_in_water_um2_per_um3": {"400 to 700 nm": 38, "700 to 1350 nm": 8.3}, "mean_interband_ε2_from_800_to_2500_nm": 23}, "structure": {"cell": {"a": 4.347, "b": 4.716, "c": 11.689}, "sites": [["Sr", "1a", 0, 0, 0], ["Sr", "1b", 0, 0.5, 0.2729], ["Sr", "1c", 0.5, 0, 0.4914], ["Sr", "1d", 0.5, 0.5, 0.7741], ["Ag", "1a", 0, 0, 0.705], ["Au", "1b", 0, 0.5, 0.5601], ["Au", "1c", 0.5, 0, 0.2117], ["Au", "1d", 0.5, 0.5, 0.0575]], "relaxed_in": "r²SCAN", "starting_structure": "a calculated one from the Alexandria database"}, "ground_state": {"method": "r²SCAN", "program": "dft", "energy_above_hull_meV_per_atom": 2, "magnetic_order": "none"}, "notes_on_the_results": {"notes": ["The free electrons' plasma energy is 4.14 eV (4.0 along a, 4.9 along b and 3.4 along c). The plasmon is given for light polarised along b, where the crystal conducts best. That polarisation's ε₁ first rises through zero at 2.38 eV, but with an ε₂ of 5.3 that is too damped to count as a plasmon. The lowest zero that is sharp, or has little loss, is the plasmon at 7.33 eV. By axis, the lowest plasmons are: 7.99 eV (a zero at 3.67 eV is too damped) along a, 7.33 eV (a zero at 2.38 eV is too damped) along b and 7.92 eV (a zero at 0.58 eV is too damped) along c.", "Up to 8 eV, the mean ε₂ of the transitions between bands has local peaks of 38 at 0.8 eV and 4.3 at 5.1 eV. For light polarised along b, the ε₂ of the transitions between bands is already over 1 at 0.3 eV, the lowest energy that is looked at, so no onset is given. A clear window, in which it stays under 1 just above the plasmon, is looked for only where the plasmon lies under 5 eV.", "At 633 nm, depending on the polarisation, it reflects 53% along a, 62% along b and 59% along c, a contrast of 9 points.", "Between 0.5 and 5 eV, a small sphere of it in water absorbs with its most prominent peak at 3.44 eV, where its cross-section for each volume is 68 μm² per μm³ and ε is −2.8 + 4.4i for the polarisation that absorbs most. The sphere's plasmon needs ε₁ near −3.5 and a small ε₂.", "From 3.67 eV to 4.87 eV, ε₁ is negative for one polarisation and positive for another, and that is the widest of several such stretches. But to count as hyperbolic it has to be larger in size than ε₂ in both, and no such range is 0.05 eV wide. Within that stretch it comes nearest at 3.84 eV, where ε is 0.91 + 1.8i along a, −1.2 + 3.6i along b and −1.6 + 3.9i along c."]}, "run_times": {"this_property": ["r²SCAN single point with independent-particle optics (8 atoms, 240 k-points, 120-point k-mesh for the optics, 145 bands, k·p interpolation between the k-points): 2.1 min on 4 vCPUs (AMD EPYC)."]}}